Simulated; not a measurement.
{"formula": "Sc8AsP3Se4", "space_group": "R-3m", "property": "plasma frequency and Fermi velocity", "method": {"name": "r²SCAN", "program": "The DFT code and BoltzTraP2 26.3.1", "known_error": "In our tests on 28 metals, its plasma frequencies missed the measured ones by 13% in the median and were mostly too high, most of all in the magnets Fe and FeSn, at 1.7 and 2.6 times the measured."}, "notes": ["BoltzTraP2 interpolated the bands from 1313 irreducible k-points. The sums over the Fermi surface are at 300 K, without spin–orbit coupling. The plasma frequency is Drude's, unscreened. All electrons are taken to have one mean free path λ, which isn't calculated. Correlations that make electrons heavier are left out."], "structure": {"cell": {"a": 7.614, "c": 18.972}, "sites": [["Sc", "6c", 0, 0, 0.2584], ["Sc", "18h", 0.1636, 0.8364, 0.5905], ["As", "3a", 0, 0, 0], ["P", "9e", 0.5, 0, 0], ["Se", "3b", 0, 0, 0.5], ["Se", "9d", 0.5, 0, 0.5]], "relaxed_in": "r²SCAN", "starting_structure": "a calculated one from the Alexandria database"}, "values": {"plasma_frequency_eV": 4.03, "rms_fermi_velocity_1e5_m_per_s": 5.5, "resistivity_times_mean_free_path_1e-16_ohm_m2": 17.5, "lowest_plasma_frequency_eV": 3.22, "highest_plasma_frequency_eV": 4.38, "resistivity_times_mean_free_path_along_best_axis_1e-16_ohm_m2": 14.9, "resistivity_times_mean_free_path_along_worst_axis_1e-16_ohm_m2": 26.6}, "ground_state": {"method": "r²SCAN", "program": "dft", "energy_above_hull_meV_per_atom": 12, "magnetic_order": "none"}, "notes_on_the_results": {"notes": ["The plasma frequency is 4.38 eV in the ab plane and 3.22 along c, with a root mean square of 4.03. On their own k-mesh, these sums have 0.41 states per eV and atom at the Fermi level.", "The resistivity times λ is 14.9 × 10⁻¹⁶ Ω m² in the ab plane and 26.6 along c, with a harmonic mean of 17.5."]}, "run_times": {"this_property": ["r²SCAN single point with band energies, 9 runs (16 atoms, 5×5×5 k-mesh): from 8 s (bands at 32 k-points) to 94 s (bands at 1,313 k-points) on 16 vCPUs (AMD EPYC), summing to 4.6 min.", "BoltzTraP2, band interpolation and Boltzmann transport, 5 runs (16 atoms, 6 bands): from 4 s (32 irreducible k-points) to 11 s (1,313 irreducible k-points) on 4 vCPUs (AMD EPYC), summing to 30 s.", "Together these used 76 vCPU-minutes."]}}